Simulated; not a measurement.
{"compound": "Zr2(acac)2(OiPr)6", "formula": "C28H56O10Zr2", "g_per_mol": 735.2, "ligands_with_charges_guessed_from_their_bond_lengths": {"acac": "CC(=O)C=C(C)[O-], bound by 2 O", "OiPr": "CC(C)[O-], bound 4 by 1 O, 2 by 1 O to 2 metal atoms"}, "crystal": "The start is a measured structure (at 295 K, Spijksma et al., 2004, doi:10.1039/b406012a; COD 7111333). As it's used here, it's in P-1 and is made of molecules, with 1 C28H56O10Zr2 in a primitive cell.", "method": "Plane-wave PAW DFT in VASP 6.6.1, at 520 eV, without spin–orbit coupling. rev-vdW-DF2 relaxed the crystal, with its cell and in its starting symmetry unless a mode at Γ proved clearly unstable, and the free molecule. r²SCAN-D4, r²SCAN+rVV10 and, in all but the dearest crystals, PBE0-D4 are single points on those structures. The compound is taken to stay this crystal and to evaporate whole: melting, other crystal forms, the loss of a ligand and decomposition weren't calculated, so a value doesn't show that it can be sublimed. Each molecule is in a cube that keeps it over 9 Å from its images, with a dipole correction. The crystal's k-mesh is 2×2×2 for its energies, in a primitive cell of 9.4×9.6×11.7 Å. PBE0's exact exchange is cut off at 7 Å in both phases. No other size of molecule was tried in the vapour. Every method shares rev-vdW-DF2's harmonic vibrations. The crystal has no thermal expansion or disorder, which overstates the entropy of sublimation and the pressure. The gas is ideal, with one conformer and any mirror image. Above its melting point the real pressure is the liquid's, which is lower. The vibrations come from finite differences, of 0.007 Å in the gas and 0.015 Å in the crystal, in a cell of 192 atoms at one k-point, with Phonopy and no dipole–dipole correction. Imaginary modes count as real, and none as under 8 cm⁻¹. By our own approximation, each group that can turn has a weak further spring, so that its entropy tends to a free rotor's and doesn't grow without limit.", "known_errors": ["In a check against measurements, rev-vdW-DF2 met our marks for enthalpies and temperatures, but missed our mark for changes between like compounds. They're mostly halides, carbonyls, cyclopentadienyls and β-diketonates, with no amide or alkoxide. Some vibrations, single points and gases' shapes were redone after its first scores.", "On 69 measured crystals the enthalpy's mean error was 13% in rev-vdW-DF2, 13% in r²SCAN-D4, 19% in r²SCAN+rVV10 and 11% in PBE0-D4, with biases of +8%, +3%, +17% and +3%. Part of that is the measurements', as two of one compound differ by 13% on average, in the 39 that have several. In rev-vdW-DF2 the change between 92 like pairs was off by 14 kJ/mol (81% of its mean size), with the right sign in 40 of the 53 changes of 10 kJ/mol or more.", "On 29, the kelvins at which a measured pressure is reached were off by 8%, 12%, 8% and 12%, in that order of methods, and the pressures by a mean 1.0, 1.6, 1.0 and 1.7 powers of ten. For the 16 metal-organics, hypothetical packings included, log10 of the calculated pressure over the measured one averaged +1.2, +1.9, +0.1 and +2.4, and 9 M(acac)3's entropies of sublimation were 12 to 20% too high, which r²SCAN+rVV10's high enthalpies offset.", "Hypothetical packings were off by 24% in 25 enthalpies and 15% in 6 temperatures, in rev-vdW-DF2. The worst temperature, ZrBr4's, was off by -44%.", "A second DFT program, our DFT code, repeated 44 early crystals' static energies on the same structures. It differed by a mean 1.5% in r²SCAN+rVV10, but was always lower in rev-vdW-DF2: by 4 to 7% for compounds with carbon, and by up to 18% for halides.", "In small crystals, 680 eV (six tested) or finer grids (five) moved the static energies by 0.6% at most. Another 3 Å on the least vacuum and the mesh's least repeat (eleven) moved them by up to 0.3%, or 2% in SbI3. A larger cell for the vibrations moved six crystals' entropies by up to 1.6%, and their lowest optical modes by up to 7%, but in 39 whose first cell had forces of over 0.04 eV/Å it moved the entropy by up to 6%, and in 17 of those a low mode by 10 to 58%. ", "For a random 30 early molecules of over 35 atoms, a longer search of the gas's shapes, from another seed, gained at most 0.6 kJ/mol (0.3% of the static energy). "], "spin": {"net_unpaired_electrons": "0", "about": "No other spin of the crystal's own molecule was calculated. The monomer's spin was chosen separately."}, "sublimation": [{"change": "Zr2(acac)2(OiPr)6, crystal → Zr2(acac)2(OiPr)6, gas", "static_energy_kJ_per_mol": {"rev-vdW-DF2": 165.5, "r²SCAN-D4": 142.5, "r²SCAN+rVV10": 171.9, "PBE0-D4": 134.6, "range": "37.3 kJ/mol, 24% of their mean size"}, "enthalpy_at_298_K_kJ_per_mol": {"rev-vdW-DF2": 163.8, "r²SCAN-D4": 140.9, "r²SCAN+rVV10": 170.3, "PBE0-D4": 133.0, "range": "37.3 kJ/mol, 25% of their mean size"}, "entropy_at_298_K_and_1_bar_J_per_mol_K": 334, "zero_point_change_kJ_per_mol": -4.0}, {"change": "1/2 Zr2(acac)2(OiPr)6, crystal → ZrC14H28O5 (the monomer), gas", "static_energy_kJ_per_mol": {"rev-vdW-DF2": 174.5, "r²SCAN-D4": 162.3, "r²SCAN+rVV10": 185.1, "PBE0-D4": 148.4, "range": "36.7 kJ/mol, 22% of their mean size"}, "enthalpy_at_298_K_kJ_per_mol": {"rev-vdW-DF2": 171.2, "r²SCAN-D4": 159.0, "r²SCAN+rVV10": 181.8, "PBE0-D4": 145.0, "range": "36.8 kJ/mol, 22% of their mean size"}, "entropy_at_298_K_and_1_bar_J_per_mol_K": 303, "zero_point_change_kJ_per_mol": -4.8}], "vapour_pressure_over_the_crystal": {"°C": [25, 100, 150, 200], "log10_Pa": {"r²SCAN-D4": [-2.3, 2.7, 5.0, 6.8], "r²SCAN+rVV10": [-7.4, -1.4, 1.4, 3.6], "PBE0-D4": [-0.9, 3.8, 6.0, 7.7]}, "K_at_which_it_is_133_Pa_(1_Torr)": {"rev-vdW-DF2": 422, "r²SCAN-D4": 363, "r²SCAN+rVV10": 439, "PBE0-D4": 342, "range": "97 K, 25% of their mean size"}, "share_of_the_molecules_there": {"Zr2(acac)2(OiPr)6": {"rev-vdW-DF2": 1.0, "r²SCAN-D4": 1.0, "r²SCAN+rVV10": 1.0, "PBE0-D4": 1.0}, "ZrC14H28O5 (the monomer)": {"rev-vdW-DF2": 0.003, "r²SCAN-D4": 6e-05, "r²SCAN+rVV10": 0.0011, "PBE0-D4": 0.00036}}}, "parts_of_the_first_static_energy_kJ_per_mol": {"parting_the_rigid_molecules_in_rev-vdW-DF2": 172.6, "their_relaxing_in_the_gas_in_rev-vdW-DF2": -7.1, "the_D4_term_of_r²SCAN-D4": 106.6, "the_D4_term_of_PBE0-D4": 168.6}, "in_rev-vdW-DF2": {"mean_bonds_Å": {"measured": {"Zr–O": 2.152, "Zr to Zr (bridged, and perhaps no bond)": 3.598}, "relaxed_crystal": {"Zr–O": 2.108, "Zr to Zr (bridged, and perhaps no bond)": 3.484}, "gas": {"Zr–O": 2.108, "Zr to Zr (bridged, and perhaps no bond)": 3.486}}, "crystal": {"density_g_per_cm3": 1.368, "short_contacts_between_molecules_Å": {"H···H": 2.15, "C···H": 2.88, "C···C": 3.62}, "lowest_optical_modes_at_Γ_cm-1": "8 32 33 39 41 43 44 51 51 57 61 64", "space_group": "P-1", "hall_symbol": "-P 1", "cell_Å_and_degrees": [9.355, 9.634, 11.671, 93.681, 110.988, 111.215], "fractional_sites": "Zr 0.8846 0.9604 0.8380; O 0.6133 0.8784 0.7488; O 0.7982 0.7246 0.8675; O 0.9014 0.8851 0.6859; O 0.9113 0.1676 0.8203; O 0.8754 0.0033 0.0250; C 0.5017 0.6334 0.7914; C 0.4868 0.7545 0.7352; C 0.6571 0.6255 0.8574; C 0.3172 0.7457 0.6517; C 0.6622 0.4958 0.9216; C 0.7511 0.6259 0.5652; C 0.7708 0.8510 0.4616; C 0.9867 0.3355 0.6891; C 0.6968 0.2401 0.6917; C 0.6827 0.9341 0.1262; C 0.7994 0.2030 0.0892; C 0.8595 0.7908 0.5707; C 0.8848 0.2885 0.7682; C 0.7419 0.0326 0.0412; H 0.3867 0.5376 0.7800; H 0.3057 0.8515 0.6788; H 0.2132 0.6465 0.6538; H 0.3079 0.7382 0.5545; H 0.7562 0.4593 0.9110; H 0.7040 0.5381 0.0234; H 0.5392 0.3980 0.8866; H 0.7209 0.5497 0.4774; H 0.6323 0.6179 0.5690; H 0.8169 0.5866 0.6461; H 0.8515 0.9698 0.4674; H 0.6538 0.8482 0.4656; H 0.7393 0.7810 0.3703; H 0.9729 0.4329 0.6492; H 0.9445 0.2385 0.6116; H 0.1209 0.3679 0.7477; H 0.6271 0.2027 0.7507; H 0.6485 0.1427 0.6128; H 0.6711 0.3348 0.6541; H 0.6445 0.8131 0.0861; H 0.7849 0.9669 0.2208; H 0.5740 0.9463 0.1348; H 0.8502 0.2676 0.0278; H 0.6930 0.2272 0.0897; H 0.8990 0.2426 0.1854; H 0.9783 0.7962 0.5667; H 0.9316 0.3875 0.8467; H 0.6376 0.9964 0.9468"}, "gas": {"Zr2(acac)2(OiPr)6": {"search": "The learned potential OrbMol-v2 relaxed 40 shaken starts, with any groups turned, and no other isomer tried. DFT relaxed the shape that it has in the crystal's start, and the potential's lowest. They ended within 0.3 kJ/mol.", "ligand_atoms_at_bonding_distance": "Zr has 6 O (×2)", "dipole_D": 0.0, "symmetry_within_0.3_Å": {"symmetry_number": 1}, "lowest_modes_cm-1": "15 16 17 21 22 25 28 29 32 33 37 37", "structure_Å": "Zr 0.815 0.352 1.500; Zr -0.815 -0.352 -1.500; O 1.491 2.346 2.027; O 2.542 0.665 0.141; O -1.491 -2.346 -2.027; O -2.542 -0.665 -0.141; O 2.014 -0.600 2.708; O -0.753 0.548 2.640; O -2.014 0.600 -2.708; O 0.753 -0.548 -2.640; O -0.282 1.261 -0.223; O 0.282 -1.261 0.223; C 3.258 2.891 0.533; C -3.258 -2.891 -0.533; C 2.384 3.168 1.590; C 3.296 1.652 -0.144; C -2.384 -3.168 -1.590; C -3.296 -1.652 0.144; C 2.436 4.497 2.295; C 4.269 1.441 -1.274; C -2.436 -4.497 -2.295; C -4.269 -1.441 1.274; C 4.380 -0.356 3.048; C 2.788 -0.845 4.963; C -1.745 -0.175 4.698; C -1.444 2.283 4.153; C -4.380 0.356 -3.048; C -2.788 0.845 -4.963; C 1.745 0.175 -4.698; C 1.444 -2.283 -4.153; C -0.347 3.356 -1.442; C -2.298 2.630 0.022; C 0.347 -3.356 1.442; C 2.298 -2.630 -0.022; C 3.096 -1.061 3.484; C -1.723 0.887 3.600; C -3.096 1.061 -3.484; C 1.723 -0.887 -3.600; C -0.787 2.618 -0.182; C 0.787 -2.618 0.182; H 3.962 3.666 0.231; H -3.962 -3.666 -0.231; H 1.460 4.999 2.193; H 3.225 5.151 1.905; H 2.596 4.329 3.372; H 4.858 0.531 -1.083; H 3.699 1.264 -2.201; H 4.943 2.294 -1.420; H -1.460 -4.999 -2.193; H -3.225 -5.151 -1.905; H -2.596 -4.329 -3.372; H -4.858 -0.531 1.083; H -3.699 -1.264 2.201; H -4.943 -2.294 1.420; H 5.246 -0.723 3.621; H 4.284 0.731 3.211; H 4.567 -0.527 1.977; H 1.851 -1.353 5.237; H 2.669 0.232 5.167; H 3.599 -1.236 5.598; H -2.536 0.033 5.436; H -0.773 -0.194 5.218; H -1.921 -1.171 4.264; H -1.428 3.023 3.338; H -0.459 2.300 4.648; H -2.214 2.579 4.882; H -5.246 0.723 -3.621; H -4.284 -0.731 -3.211; H -4.567 0.527 -1.977; H -1.851 1.353 -5.237; H -2.669 -0.232 -5.167; H -3.599 1.236 -5.598; H 2.536 -0.033 -5.436; H 0.773 0.194 -5.218; H 1.921 1.171 -4.264; H 1.428 -3.023 -3.338; H 0.459 -2.300 -4.648; H 2.214 -2.579 -4.882; H 0.750 3.332 -1.534; H -0.786 2.883 -2.335; H -0.671 4.408 -1.405; H -2.567 2.042 0.911; H -2.649 3.666 0.160; H -2.814 2.195 -0.848; H -0.750 -3.332 1.534; H 0.786 -2.883 2.335; H 0.671 -4.408 1.405; H 2.567 -2.042 -0.911; H 2.649 -3.666 -0.160; H 2.814 -2.195 0.848; H 3.210 -2.151 3.301; H -2.715 0.899 3.097; H -3.210 2.151 -3.301; H 2.715 -0.899 -3.097; H -0.319 3.102 0.695; H 0.319 -3.102 -0.695"}, "ZrC14H28O5 (the monomer)": {"search": "The learned potential OrbMol-v2 relaxed 56 shaken starts, with its groups turned and its ligands swung about the metal. DFT relaxed the shape that it has in the crystal's start, and the potential's lowest. The second ended lower, by 1.0 kJ/mol.", "net_unpaired_electrons": 0, "ligand_atoms_at_bonding_distance": "Zr has 5 O", "dipole_D": 2.57, "symmetry_within_0.3_Å": {"symmetry_number": 1, "is_chiral": true}, "lowest_modes_cm-1": "13 18 20 24 28 37 40 42 47 48 67 79", "structure_Å": "Zr -0.070 0.039 0.247; O 1.263 1.384 -0.829; O 0.770 1.307 1.825; O -1.873 0.590 0.756; O -0.476 -0.716 -1.506; O 0.585 -1.561 1.150; C 2.241 2.838 0.780; C 2.051 2.361 -0.521; C 1.588 2.287 1.901; C 2.784 2.985 -1.677; C 1.835 2.844 3.276; C -3.636 1.018 -0.833; C -3.721 -0.962 0.743; C 0.834 -0.953 -3.512; C -1.267 -2.316 -3.111; C 1.727 -3.455 0.197; C -0.611 -3.657 1.150; C -3.273 0.484 0.551; C -0.561 -0.980 -2.890; C 0.745 -2.965 1.259; H 2.925 3.671 0.934; H 3.396 2.215 -2.175; H 3.427 3.818 -1.368; H 2.053 3.340 -2.421; H 0.876 3.172 3.708; H 2.220 2.043 3.926; H 2.541 3.683 3.271; H -4.725 0.991 -0.992; H -3.151 0.405 -1.609; H -3.293 2.058 -0.945; H -3.249 -1.605 -0.018; H -4.815 -1.052 0.647; H -3.426 -1.326 1.738; H 0.781 -1.109 -4.601; H 1.456 -1.751 -3.074; H 1.319 0.013 -3.314; H -1.388 -2.523 -4.185; H -2.262 -2.309 -2.641; H -0.678 -3.133 -2.662; H 2.689 -2.932 0.293; H 1.320 -3.257 -0.808; H 1.906 -4.538 0.295; H -1.300 -3.273 1.917; H -0.510 -4.745 1.284; H -1.052 -3.465 0.158; H -3.765 1.116 1.319; H -1.172 -0.177 -3.356; H 1.172 -3.171 2.262"}}}, "doubts": ["Some of these results are doubtful; see the notes after them."], "notes_on_the_results": {"doubts": ["The relaxed volume is unusually far from the measured one."]}, "run_times": ["r²SCAN single point on a molecule, to choose its spin, in VASP (96 atoms): 186 s on 32 vCPUs (Intel Xeon).", "rev-vdW-DF2 relaxation of a crystal and its cell in VASP (96 atoms): 4,091 s on 16 vCPUs (AMD EPYC).", "rev-vdW-DF2 force constants of a crystal by finite differences in VASP, 5 runs (192 atoms): 4,097 to 5,248 s each on 16 vCPUs (AMD EPYC).", "phonons and free energies from the force constants, in Phonopy (96 atoms): 4 s on 4 vCPUs (AMD EPYC).", "single points on a crystal, up to r²SCAN+rVV10, in VASP (96 atoms): 486 s on 16 vCPUs (AMD EPYC).", "single points on a crystal, up to PBE0, in VASP (96 atoms): 6,661 s on 16 vCPUs (AMD EPYC).", "rev-vdW-DF2 single point on a molecule in its crystal's shape, in VASP (96 atoms): 263 s on 32 vCPUs (AMD EPYC).", "a search of a molecule's shapes, with the learned potential OrbMol-v2, 3 runs (48 to 96 atoms): 313 to 724 s each on 8 vCPUs (AMD EPYC, Intel Xeon).", "rev-vdW-DF2 relaxation of a molecule in VASP, 2 runs (96 atoms): 1,352 to 3,526 s each on 32 vCPUs (AMD EPYC, Intel Xeon).", "rev-vdW-DF2 force constants of a molecule by finite differences in VASP, 15 runs (96 atoms): 1,550 to 3,938 s each on 32 vCPUs (AMD EPYC, Intel Xeon).", "single points on a molecule, up to r²SCAN+rVV10, in VASP (96 atoms): 754 s on 32 vCPUs (AMD EPYC).", "single points on a molecule, up to PBE0, in VASP (96 atoms): 2,354 s on 32 vCPUs (AMD EPYC).", "r²SCAN single point on a molecule, to choose its spin, in VASP (48 atoms): 76 s on 16 vCPUs (AMD EPYC).", "rev-vdW-DF2 relaxation of a molecule in VASP, 2 runs (48 atoms): 1,201 to 3,920 s each on 16 vCPUs (AMD EPYC).", "rev-vdW-DF2 force constants of a molecule by finite differences in VASP, 8 runs (48 atoms): 2,601 to 3,666 s each on 16 vCPUs (AMD EPYC, Intel Xeon).", "single points on a molecule, up to r²SCAN+rVV10, in VASP (48 atoms): 572 s on 16 vCPUs (AMD EPYC).", "single points on a molecule, up to PBE0, in VASP (48 atoms): 695 s on 16 vCPUs (AMD EPYC)."]}